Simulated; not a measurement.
{"formula": "SnGeS3", "space_group": "P2_1/c", "property": "refractive index and optical absorption", "method": {"name": "r²SCAN+rVV10 by independent particles, moved to HSE06's gap, without excitons, local fields, phonons or spin–orbit coupling", "program": "dft", "known_error": "In our tests on 54 crystals with direct gaps over 1.2 eV, it missed the refractive index measured below the gap by 3% on average, while Abbe numbers were about a quarter too high, and absorption near the edge was often only half the measured."}, "notes": ["Local fields would lower the index and the absorption most for light polarised perpendicular to its layers. In our tests on four layered semiconductors, that index less the one within the layers was 0.2 to 0.6 too high, so a large birefringence may be half the real one, and a small one many times too small or of the wrong sign.", "The onsets share the error of HSE06's gap. In our tests on 150 semiconductors to which it gave 1 to 4 eV, HSE06 missed the measured gap by 0.3 eV on average, and was up to about 1 eV too narrow in ionic ones.", "Coordinates of k are in the reciprocal axes of the conventional cell.", "The remaining notes are on the crystal's structure and ground state.", "The gap in r²SCAN+rVV10 is typically 20 to 30% too narrow, by our tests."], "caution": "The crystal's structure or ground state is in some doubt; see the notes after the results.", "structure": {"cell": {"a": 7.312, "b": 10.14, "c": 6.849, "beta": 105.2}, "sites": [["Sn", "4e", 0.1234, 0.0802, 0.2743], ["Ge", "4e", 0.3177, 0.7093, 0.4966], ["S", "4e", 0.0529, 0.6769, 0.9196], ["S", "4e", 0.2225, 0.5054, 0.415], ["S", "4e", 0.4907, 0.2159, 0.6873]], "relaxed_in": "r²SCAN+rVV10", "starting_structure": "a measured one from the Crystallography Open Database"}, "values": {"refractive_index_at_long_wavelengths": 2.7, "electronic_permittivity": 7.28, "refractive_index_at_589_nm": 2.96, "refractive_index_at_589_nm_by_polarisation": {"nearly perpendicular to the bc plane": 2.87, "at 8° from c": 2.97, "along b": 3.05}, "birefringence_at_long_wavelengths": 0.09, "birefringence_at_589_nm": 0.184, "abbe_number": null, "onset_of_direct_absorption_at_1_per_μm_eV": 2.45, "onset_above_band_gap_eV": 0.28, "onset_of_direct_absorption_at_10_per_μm_eV": 3.11, "direct_absorption_at_589_nm_per_μm": 0, "efficiency_of_an_ideal_solar_cell_0.5_μm_thick_by_direct_absorption_percent": 12.1}, "ground_state": {"method": "r²SCAN+rVV10", "program": "dft", "energy_above_hull_meV_per_atom": 0, "magnetic_order": "none"}, "notes_on_the_results": {"notes": ["Every transition is moved up by 0.49 eV, which makes the least direct gap 2.34 eV, as in HSE06. The band gap in HSE06 is 2.17 eV, and without phonons nothing is absorbed between the two.", "The transition across r²SCAN+rVV10's least direct gap, at a point near k = (0.28, 0, 0.03), is weak: its Kane energy 2|p|²/m is 0.17 eV, as a mean over polarisations. The first transition at that point whose mean Kane energy is 1 eV or more lies 0.78 eV higher.", "Some polarisation reaches 1 per μm at 2.41 eV, and at 2.50 eV all of them do, a spread of 0.09 eV. The first polarisation lies at 30° from a and the last at 43° from a, 73° apart.", "Up to 9 eV, the mean ε₂, smoothed, has a peak of 11 at 5.3 eV.", "The mean index rises by 0.3350 from 656 to 486 nm, for an Abbe number of 5.9, which doesn't count, since the crystal absorbs at or near those wavelengths.", "Sunlight (AM1.5G) offers 11.2 mA/cm² above the band gap of 2.17 eV, of which a film 500 nm thick on a mirror, with no reflection at its front, absorbs 7.1 by direct transitions. With only the radiative loss of a perfect absorber with that gap, a film's efficiency would be 12.1%.", "The remaining notes are on the crystal's structure and ground state.", "Learned potentials relaxed some other structures of this formula and put them higher, and DFT didn't calculate them, so one may still be lower."]}, "run_times": {"this_property": ["HSE06 single point with band energies (20 atoms, 24 k-points, bands at 2 k-points): 38 s on 32 vCPUs (Intel Xeon).", "r²SCAN+rVV10 single point with independent-particle optics, 2 runs (20 atoms, 40 k-points): 18 s (1 k-point for the optics, 35 empty bands) and 6.5 min (90 empty bands) on 16 vCPUs (AMD EPYC).", "Together these used 2.2 vCPU-hours."]}}